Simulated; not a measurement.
{"formula": "K2LiRh3F12", "space_group": "R-3m", "property": "electric field gradients and quadrupole couplings", "method": {"name": "r²SCAN", "program": "dft", "known_error": "In our tests on 74 crystals, 83 quadrupole couplings of various elements lay typically 10% from the measured ones, and within 25% four times in five, though small ones can be far off."}, "notes": ["The gradients are for atoms at rest. Vzz is the tensor's principal value of largest size. A coupling is the size of eQVzz/h, for the isotope's tabulated quadrupole moment Q (Stone, IAEA, INDC(NDS)-0833, 2021). A site's number counts its element's sites in the structure's order.", "The remaining notes are on the crystal's structure and ground state.", "In our tests on compounds of Rh, Ir, Pd, Pt or Au with oxygen or a halogen, the gap in r²SCAN was typically 30 to 50% narrower than HSE06's, which may itself be too wide."], "caution": "Some of these results are doubtful; see the notes after them.", "structure": {"cell": {"a": 7.177, "c": 17.887}, "sites": [["K", "6c", 0, 0, 0.3493], ["Li", "3a", 0, 0, 0], ["Rh", "9d", 0.5, 0, 0.5], ["F", "18h", 0.1376, 0.8624, 0.1948], ["F", "18h", 0.1366, 0.8634, 0.9408]], "relaxed_in": "r²SCAN", "starting_structure": "a calculated one from the Alexandria database"}, "values": {"sites": {"K": {"Vzz_1e21_V_per_m2": 0.72, "asymmetry": 0.0, "isotope": "39K", "quadrupole_coupling_size_MHz": 1.05, "highest_NQR_line_MHz": 0.526}, "Li": {"Vzz_1e21_V_per_m2": 0.029, "asymmetry": 0.0, "Vzz_axis": "along c", "isotope": "7Li", "quadrupole_coupling_size_MHz": 0.028, "highest_NQR_line_MHz": 0.014}, "Rh": {"Vzz_1e21_V_per_m2": -10.3, "asymmetry": 0.14}, "F1": {"Vzz_1e21_V_per_m2": 15.4, "asymmetry": 0.82}, "F2": {"Vzz_1e21_V_per_m2": 16.1, "asymmetry": 0.12}}}, "ground_state": {"method": "r²SCAN", "program": "dft", "energy_above_hull_meV_per_atom": 46, "magnetic_order": "none"}, "notes_on_the_results": {"notes": ["Where the asymmetry is near 1, Vzz's sign and axis say little."]}, "run_times": {"this_property": ["r²SCAN single point with electric field gradients (18 atoms, 196 k-points): 21 s on 4 vCPUs (Intel Xeon)."]}}